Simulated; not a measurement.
{"formula": "SrCaGe3", "space_group": "Cmcm", "property": "electric field gradients and quadrupole couplings", "method": {"name": "r²SCAN", "program": "dft", "known_error": "In our tests on 74 crystals, 83 quadrupole couplings of various elements lay typically 10% from the measured ones, and within 25% four times in five, though small ones can be far off."}, "notes": ["The gradients are for atoms at rest. Vzz is the tensor's principal value of largest size. A coupling is the size of eQVzz/h, for the isotope's tabulated quadrupole moment Q (Stone, IAEA, INDC(NDS)-0833, 2021). A site's number counts its element's sites in the structure's order."], "caution": "Some of these results are doubtful; see the notes after them.", "structure": {"cell": {"a": 4.564, "b": 27.65, "c": 4.047}, "sites": [["Sr", "4c", 0, 0.0767, 0.25], ["Ca", "4c", 0, 0.7959, 0.25], ["Ge", "4c", 0, 0.3724, 0.25], ["Ge", "4c", 0, 0.4736, 0.25], ["Ge", "4c", 0, 0.6842, 0.25]], "relaxed_in": "r²SCAN", "starting_structure": "a calculated one from the Alexandria database"}, "values": {"sites": {"Sr": {"Vzz_1e21_V_per_m2": -2.84, "asymmetry": 0.24, "isotope": "87Sr", "quadrupole_coupling_size_MHz": 21.0, "highest_NQR_line_MHz": 3.48}, "Ca": {"Vzz_1e21_V_per_m2": 0.63, "asymmetry": 0.72, "Vzz_axis": "along b (towards a neighbouring Ge)", "isotope": "43Ca", "quadrupole_coupling_size_MHz": 0.622, "highest_NQR_line_MHz": 0.126}, "Ge1": {"Vzz_1e21_V_per_m2": -8.85, "asymmetry": 0.1, "isotope": "73Ge", "quadrupole_coupling_size_MHz": 41.9, "highest_NQR_line_MHz": 6.98}, "Ge2": {"Vzz_1e21_V_per_m2": 8.35, "asymmetry": 0.39, "isotope": "73Ge", "quadrupole_coupling_size_MHz": 39.6, "highest_NQR_line_MHz": 6.52}, "Ge3": {"Vzz_1e21_V_per_m2": -7.69, "asymmetry": 0.19, "isotope": "73Ge", "quadrupole_coupling_size_MHz": 36.5, "highest_NQR_line_MHz": 6.06}}}, "ground_state": {"method": "r²SCAN", "program": "dft", "energy_above_hull_meV_per_atom": 46, "magnetic_order": "none"}, "notes_on_the_results": {"notes": ["At Sr, Ge1, Ge2 and Ge3, a coarser mesh of k-points may change the gradient by up to a quarter, or by 0.04 × 10²¹ V/m² where it is small."]}, "run_times": {"this_property": ["r²SCAN single point with electric field gradients, 2 runs (10 atoms): 17 s (720 k-points) and 27 s (1,600 k-points) on 16 vCPUs (AMD EPYC)."]}}